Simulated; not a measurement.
{"formula": "La2Pt4Sb3As", "space_group": "P-4m2", "property": "relaxed structure and formation energy", "method": {"name": "r²SCAN", "program": "our DFT code", "known_error": "On compounds other than oxides and halides in our tests, it missed measured formation enthalpies by 0.06 eV per atom and volumes by 1.6% on average. Its competing phases and elements may have used any of our builds. Put on one zero, their energies agreed within 0.13 meV per atom in nine of ten, but about one magnetic run in fifty ended in another state."}, "notes": ["A learned potential took the relaxation's first steps, and DFT finished it. No distortion of lower symmetry was looked for, except any that an order of spins or orbitals brings, so the crystal may be unstable against one.", "The values with spin–orbit coupling rest on a further run, with no atom moved. All the others leave it out. In our tests on six compounds, our DFT code and VASP differed by 0.01 eV per atom on average in the coupling's effect on the formation energy.", "The hull is built from a list of measured and predicted phases of these elements, in the same method. Most of those were relaxed by a learned potential and then loosely by DFT, which in a few left the potential's cell as it was.", "In our tests the cohesive energies of 22 transition metals missed by 0.4 eV per atom on average, and a compound carries its elements' errors in proportion.", "The states at the Fermi level are averaged over about 0.1 eV.", "A label such as Pt1 counts that element's sites, in the structure's order.", "Our list of phases has no other structure of this formula, so none was compared."], "values": {"formation_energy_eV_per_atom": -0.991, "energy_above_hull_meV_per_atom": 54, "cohesive_energy_eV_per_atom": 5.1, "band_gap_eV": 0.0, "states_at_fermi_level_per_eV_per_atom": 0.3, "unenhanced_sommerfeld_coefficient_mJ_per_K2_per_mol_of_atoms": 0.71, "density_g_per_cm3": 11.18, "volume_Å3_per_atom": 22.26, "magnetic_order": "none", "formation_energy_with_spin_orbit_eV_per_atom": -0.961, "band_gap_with_spin_orbit_eV": 0.0, "states_at_fermi_level_with_spin_orbit_per_eV_per_atom": 0.32, "dimensions_of_bonding": 3, "is_polar": false, "nearest_neighbours_Å": {"Pt–As": 2.61, "Pt–Sb": 2.61, "La–Pt": 3.44}, "neighbours": {"La": "9 Pt (4 at 3.44, 4 at 3.59 and 1 at 3.71 Å), 6 Sb (2 at 3.46 and 4 at 3.52 Å) and 2 As at 3.46 Å [1 more Sb at 3.84 Å]", "Pt1 and Pt2": "4 Sb at 2.68 Å, 4 Pt at 3.31 Å and 4 La at 3.44 Å", "Pt3": "3 Sb at 2.61 Å, 2 As at 2.61 Å and 5 La (4 at 3.59 and 1 at 3.71 Å)", "Sb1": "4 Pt at 2.61 Å and 4 La at 3.46 Å", "Sb2": "5 Pt (1 at 2.61 and 4 at 2.68 Å) and 4 La at 3.52 Å [1 more La at 3.84 Å]", "As": "4 Pt at 2.61 Å and 4 La at 3.46 Å [distorted AsPt₄La₄ triangular dodecahedron]"}, "lowest_mixture_of_other_formulas": [{"formula": "PtSb2", "space_group": "Pa-3", "share_of_atoms": 0.323, "formation_energy_eV_per_atom": -0.53, "structure_is_from": "the Materials Project"}, {"formula": "LaPtAs", "space_group": "P6_3/mmc", "share_of_atoms": 0.254, "formation_energy_eV_per_atom": -1.473, "structure_is_by_analogy": true}, {"formula": "LaPtSb", "space_group": "P6_3mc", "share_of_atoms": 0.254, "formation_energy_eV_per_atom": -1.339, "structure_is_by_analogy": true}, {"formula": "La2Pt8As", "space_group": "Amm2", "share_of_atoms": 0.169, "formation_energy_eV_per_atom": -0.944, "structure_is_by_analogy": true}], "energy_above_that_mixture_meV_per_atom": 54}, "structure": {"cell": {"a": 4.68, "c": 10.164}, "sites": [["La", "2g", 0, 0.5, 0.2487], ["Pt", "1a", 0, 0, 0], ["Pt", "1b", 0.5, 0.5, 0], ["Pt", "2g", 0, 0.5, 0.6138], ["Sb", "1c", 0.5, 0.5, 0.5], ["Sb", "2g", 0, 0.5, 0.8706], ["As", "1d", 0, 0, 0.5]], "relaxed_in": "r²SCAN", "before_relaxation": {"source": "a calculated one from the Alexandria database", "space_group": "P-4m2", "cell": {"a": 4.692, "c": 10.265}, "sites": [["La", "2g", 0, 0.5, 0.2476], ["Pt", "1a", 0, 0, 0], ["Pt", "1b", 0.5, 0.5, 0], ["Pt", "2g", 0, 0.5, 0.6153], ["Sb", "1c", 0.5, 0.5, 0.5], ["Sb", "2g", 0, 0.5, 0.8702], ["As", "1d", 0, 0, 0.5]]}}, "notes_on_the_results": {"notes": ["The formation energy is relative to double hcp La, fcc Pt, rhombohedral Sb and black As (not its usual form).", "No lower state came from starting with parallel spins.", "Its electrons could fill whole bands, but these overlap the next by at least 1.99 eV."]}, "run_times": {"relaxation_and_ground_state": ["The learned potential PET-MAD, first guess at the structure, which DFT may not use (10 atoms): 18 s on 4 vCPUs (AMD EPYC).", "Our DFT code, r²SCAN single point, 5 runs (10 atoms): from 21 s (144 k-points, light settings) to 38 s (144 k-points, spin-polarised, light settings) on 4 vCPUs (Intel Xeon), summing to 2.6 min.", "Our DFT code, r²SCAN relaxation (10 atoms, 192 k-points, 5 steps): 8 s on 16 vCPUs (AMD EPYC).", "Our DFT code, r²SCAN single point with band energies (10 atoms, 196 k-points, bands at 121 k-points): 11 s on 16 vCPUs (AMD EPYC).", "Our DFT code, r²SCAN single point with density of states (10 atoms, 72 k-points, 576-point k-mesh for the density of states): 33 s on 4 vCPUs (Intel Xeon).", "Our DFT code, r²SCAN+SOC single point with density of states (10 atoms, 72 k-points, 576-point k-mesh for the density of states): 18 s on 16 vCPUs (AMD EPYC).", "Together these used 24 vCPU-minutes."]}}